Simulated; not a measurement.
{"formula": "CdZn2Se3", "space_group": "Cc", "property": "large polarons", "method": {"name": "r²SCAN+rVV10, by Fröhlich's model and Feynman's solution of it, from the band masses, the Born charges and the vibrations at Γ, with the response to a field in r²SCAN", "program": "dft", "known_error": "In our tests on six simple semiconductors and halides, the electrons' coupling lay within 20% of the value that follows from measurements in five (listed by Devreese, arXiv:cond-mat/0004497) and was half of it in CuCl (whose measured phonon we took from memory), and holes, edges of d or f bands and compounds of Pb, Bi or Po weren't tested."}, "notes": ["Spin–orbit coupling is left out. Where an edge is made of the levels of Se, other than s levels, it can change that carrier's mass severalfold, and the other values change with the mass.", "Masses are in electron masses, at the polar phonons' energy from each band edge, and α is the Fröhlich coupling. The model leaves out short-range forces, which can trap a carrier whatever its α.", "The remaining notes are on the crystal's structure and ground state.", "The gap in r²SCAN+rVV10 is typically 20 to 30% too narrow, by our tests."], "structure": {"cell": {"a": 7.084, "b": 12.316, "c": 7.061, "beta": 109.12}, "sites": [["Cd", "4a", 0, 0.0866, 0], ["Zn", "4a", 0.0004, 0.4169, 0.0027], ["Zn", "4a", 0.0014, 0.2546, 0.5036], ["Se", "4a", 0.1069, 0.4185, 0.37], ["Se", "4a", 0.1348, 0.2615, 0.8719], ["Se", "4a", 0.1373, 0.0938, 0.3931]], "relaxed_in": "r²SCAN+rVV10", "starting_structure": "a calculated one from the Alexandria database"}, "values": {"electron_frohlich_coupling": 0.374, "electron_polaron_binding_meV": 11, "electron_polaron_mass_m_e": 0.12, "hole_frohlich_coupling": 0.923, "hole_polaron_binding_meV": 27, "hole_polaron_mass_m_e": 0.83, "mean_longitudinal_polar_phonon_meV": 29}, "ground_state": {"method": "r²SCAN+rVV10", "program": "dft", "energy_above_hull_meV_per_atom": 7, "magnetic_order": "none"}, "notes_on_the_results": {"notes": ["ε∞ is 6.47 and ε₀ is 9.63, and 1/ε∞ − 1/ε₀, as a mean over directions, is 0.0507. The longitudinal polar modes that screen most lie at about 28 meV.", "Electrons, at Γ: the conductivity mass is 0.12, and α uses ⟨√m⟩² = 0.11. Summed over the polar modes, α is 0.37, and with a mean phonon of 29 meV the length √(ħ/2mω) is 34.3 Å. The polaron is bound by 10.7 meV, and its mass is 0.12.", "Holes, at Γ: the conductivity mass is 0.70, and α uses ⟨√m⟩² = 0.69, over 3 bands. Summed over the polar modes, α is 0.92, and with a mean phonon of 29 meV the length √(ħ/2mω) is 13.9 Å. The polaron is bound by 26.7 meV, and its mass is 0.83. By direction and band, the masses run from about 0.10 to 3.1 or more, so one mass stands for them only roughly. The band is no ellipsoid, and by a rough estimate its warping could change the polaron's mass by a tenth to a fifth.", "Each band within 0.12 eV of an edge is calculated out to 0.4 Å⁻¹ from it, and interpolated smoothly between the calculated directions. The conductivity mass is from the carriers' mean squared speed in those bands, by Boltzmann's weights. Their kT is set to two fifths of the phonons' energy, so that a parabolic band's current would be carried at that energy.", "For the coupling and the range of masses, a band is taken as a parabola in each direction, which understates α and the polaron's mass where it flattens further out. Where it doesn't reach the phonons' energy, the parabola is fitted where it comes nearest to that, and is rough. In the coupling, a split-off band counts by its Boltzmann factor at 300 K, or is left out if it's over 0.04 eV away and flat in some direction. A polaron's mass is the conductivity mass times the factor that Feynman's whole solution gives for the ellipsoid that best fits its band."]}, "run_times": {"this_property": ["r²SCAN+rVV10 finite-difference Γ-point phonons with their ground state (12 atoms, 60 k-points): 4.1 min on 16 vCPUs (AMD EPYC).", "r²SCAN DFPT permittivity and Born charges with their ground state (12 atoms, 60 k-points, 5×5×5 k-mesh for the density and further k-points of its own for the field's response): 4.4 min on 4 vCPUs (AMD EPYC 9R05).", "r²SCAN+rVV10 single point with band energies (12 atoms, 36 k-points, bands at 105 k-points): 17 s on 16 vCPUs (AMD EPYC).", "r²SCAN+rVV10 single point with band energies, 3 runs (12 atoms, 36 k-points): from 27 s (bands at 8 k-points) to 82 s (bands at 169 k-points) on 4 vCPUs, summing to 2.3 min.", "Together these used 96 vCPU-minutes."]}}